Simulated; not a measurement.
{"formula": "Ca2Ru2CAs2", "space_group": "C2/m", "property": "orbital make-up of the electronic states", "method": {"name": "r²SCAN, with Löwdin's projections of the states", "program": "our DFT code", "known_error": "In our tests on 61 crystals, our DFT code and VASP agreed within 0.05 eV on a centre and 1 point on a share nine times in ten, but another choice of orbitals often changes a share by 10 to 60% of itself, and typically moves a centre by 0.1 eV, or by 0.3 for an early metal's d and 0.7 for a metal's p."}, "notes": ["Our DFT code projects the states on free atoms' orbitals, made orthogonal by Löwdin's method, and our own script averages over energy, so counts and shares are approximate.", "A shell's centre is the mean energy of the middle 80% of its filled states, over all its element's atoms, and its marks are the means around their 10% and 90% points. Its count includes its share of the bonds, so a formally empty shell has one too.", "Energies are from the Fermi level, and states are counted down to −12 eV, or −17 for C 2p, As 4s and As 4p. A shell may have gaps between its marks, so its centre is a mean and needn't be a level. Weight in a distant band can pull a mark far out, and the centre too.", "Densities of states are of both spins, and are converged to about 5%, except beside narrow peaks and in dips. Those at the Fermi level are averaged over about 0.1 eV, so beside a steep edge they take in its tail.", "The rest of the states lies in shells that aren't named, such as most elements' outer s, or in no orbital, as between the atoms. Most metals' empty p shells aren't projected on, so their neighbours' counts and shares take in part of that weight.", "The empty d shell of Ca is projected on for the shares, and not for the counts.", "The d shell of Ca is wide enough to take in part of the neighbours' states, so its weight at the Fermi level can be too high."], "structure": {"cell": {"a": 11.187, "b": 4.013, "c": 6.941, "beta": 124.53}, "sites": [["Ca", "4i", 0.4403, 0, 0.7006], ["Ru", "4i", 0.1863, 0, 0.0715], ["C", "2a", 0, 0, 0], ["As", "4i", 0.1766, 0, 0.7107]], "relaxed_in": "r²SCAN", "starting_structure": "a calculated one from the Alexandria database"}, "values": {"filled_shells": {"Ru 4d": {"electrons_per_atom": 7.4, "centre_eV": -3.31, "lower_mark_eV": -6.1, "upper_mark_eV": -1.0}, "C 2p": {"electrons_per_atom": 3.2, "centre_eV": -4.48, "lower_mark_eV": -5.7, "upper_mark_eV": -2.1}, "As 4s": {"electrons_per_atom": 1.7, "centre_eV": -11.82, "lower_mark_eV": -12.5, "upper_mark_eV": -7.6}, "As 4p": {"electrons_per_atom": 3.9, "centre_eV": -3.92, "lower_mark_eV": -5.6, "upper_mark_eV": -1.3}}, "states_at_the_fermi_level_per_eV_per_atom": 0.47, "mean_states_per_eV_per_atom_in_ranges_from_the_fermi_level": {"−1.5 to 0 eV": 0.4, "−0.3 to 0 eV": 0.38, "0 to 0.3 eV": 0.41, "0 to 1.5 eV": 0.42}, "shares_at_the_fermi_level_percent": {"Ru 4d": 46, "Ca 3d": 20, "As 4p": 19, "C 2p": 6, "As 4s": 1, "the rest": 8}, "states_at_the_fermi_level_per_eV_per_atom_of_its_element": {"Ca 3d": 0.33, "Ru 4d": 0.75, "C 2p": 0.2, "As 4s": 0.021, "As 4p": 0.31}}, "ground_state": {"method": "r²SCAN", "program": "our DFT code", "energy_above_hull_meV_per_atom": 44, "magnetic_order": "none"}, "notes_on_the_results": {"notes": ["Within 1.5 eV of the Fermi level the density of states, per eV and atom and averaged over about 0.1 eV, is highest (0.67) at the lower end of that range. Within 1.5 eV of the Fermi level it is lowest (0.32) at −0.75 eV."]}, "run_times": {"this_property": ["Our DFT code, r²SCAN single point with density of states, 2 runs (7 atoms, 10×10×10 k-mesh, 19×19×19 k-mesh for the density of states): 52 to 56 s each on 16 vCPUs (AMD EPYC).", "Of these, the runs added for the analysis of the shells (methods run: r²SCAN) used 14 vCPU-minutes.", "Of these, the runs added for the analysis of the Fermi level (methods run: r²SCAN) used 15 vCPU-minutes.", "A calculation may also rest on runs that weren't added for it."]}}